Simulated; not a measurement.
{"formula": "Ti4AgZn5", "space_group": "P4/mmm", "property": "magnetic moments under pressure", "method": {"name": "r²SCAN, from cells of slightly less and more volume with the shape and atoms relaxed, at 0 K", "program": "dft", "known_error": "In our tests of r²SCAN on three strongly magnetic metals, the net moment's fall with pressure was within 12% of the measured one in two of them, but three times too small in YFe₂, and in 29 crystals whose d ln m/d ln V was 1 or more, another meta-GGA found no magnetic order in half, and typically differed by a factor of two in the rest."}, "notes": ["The remaining notes are on the crystal's structure and ground state.", "r²SCAN can give a metal moments that are too large, or that the real one lacks, and can choose the wrong order."], "caution": "The crystal's structure or ground state is in some doubt; see the notes after the results.", "values": {"log_moment_slope_with_log_volume": 0.92, "hydrostatic_bulk_modulus_GPa": 113}, "structure": {"cell": {"a": 2.822, "c": 19.361}, "sites": [["Ti", "2g", 0, 0, 0.2003], ["Ti", "2g", 0, 0, 0.4004], ["Ag", "1a", 0, 0, 0], ["Zn", "1d", 0.5, 0.5, 0.5], ["Zn", "2h", 0.5, 0.5, 0.0997], ["Zn", "2h", 0.5, 0.5, 0.3001]], "relaxed_in": "r²SCAN", "starting_structure": "a calculated one from the Alexandria database"}, "ground_state": {"method": "r²SCAN", "program": "dft", "energy_above_hull_meV_per_atom": 25, "magnetic_order": "antiferromagnetic"}, "notes_on_the_results": {"notes": ["With 2% less and more volume (steps of 0.02 in ln V), and the shape and atoms relaxed, in the same magnetic order, the pressure changes by +2.36 and −2.15 GPa, which is a bulk modulus of 113 GPa. Each 1% of volume changes a by 0.34% and c by 0.33%.", "The integral of the spin density's size, which is 0.39 μB per atom, changes by −1.77% when squeezed and by +1.92% when stretched, so d ln m/d ln V is 0.92.", "The remaining notes are on the crystal's structure and ground state.", "The crystal's relaxation moved far from the starting structure."]}, "run_times": {"this_property": ["r²SCAN relaxation in a fixed cell, 5 runs (20 atoms, 324 k-points, spin-polarised): from 32 s (1 step) to 84 s (3 steps) on 16 vCPUs, summing to 5.0 min."]}}